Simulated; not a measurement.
{"formula": "MgAu2In", "space_group": "Pmmn", "property": "Mössbauer parameters", "of": {"nucleus": "197Au"}, "method": {"name": "r²SCAN", "program": "dft", "known_error": "Those of linear gold(I) were 11 to 38% too small, and those of square-planar gold(III) up to 1.9 mm/s off, most of all where the measured one is near zero."}, "notes": ["Spin–orbit coupling is left out, which can move the gradients at and beside Au and In. In our tests it moved some heavy elements' by next to nothing, and Bi's in Bi₂Se₃ by over half.", "The line was fitted to shifts from −1.47 to +2.45 mm/s, so one outside that range may be further off."], "caution": "The crystal's structure or ground state is in some doubt; see the notes after the results.", "values": {"sites": {"Au": {"isomer_shift_mm_per_s": null, "quadrupole_splitting_mm_per_s": 0.25, "Vzz_1e21_V_per_m2": 2.34, "asymmetry": 0.19, "Vzz_axis": "at 42° to its shortest bond (to Mg)"}}}, "structure": {"origin_choice": 2, "cell": {"a": 4.753, "b": 6.281, "c": 4.985}, "sites": [["Mg", "2a", 0.25, 0.25, 0.2157], ["Au", "4e", 0.25, -0.0004, 0.6982], ["In", "2b", 0.25, 0.75, 0.1997]], "relaxed_in": "r²SCAN", "starting_structure": "a calculated one from the Alexandria database"}, "ground_state": {"method": "r²SCAN", "program": "dft", "energy_above_hull_meV_per_atom": 39, "magnetic_order": "none"}, "notes_on_the_results": {"notes": ["The parameters are for atoms at rest. Velocities are for the γ ray of 77.3 keV. The splitting has the sign of eQVzz, for the ground level's tabulated quadrupole moment Q of +547 mb (Stone, IAEA, INDC(NDS)-0833, 2021).", "At Au the isomer shift comes out as +2.99 mm/s.", "By Löwdin's projections in the DFT code, Au's d orbitals hold 9.74 electrons, and dxy + dx²−y² − (dxz + dyz)/2 − dz² is 0.00, with z along the axis of Vzz. These counts move charge from anions to cations, so they compare only between sites with like neighbours, and to about 0.03 electron. A positive imbalance makes Vzz more positive, but uneven p orbitals, which aren't counted, often outweigh it.", "The isomer shift is against a source in Pt, from the density at the nucleus by a straight line that is fitted to the measured shifts of 12 sites. It misses those by nearly a fifth of their range, so the shift isn't given as a value.", "The remaining notes are on the crystal's structure and ground state.", "Another structure of this formula, one built by analogy with a form of MgAu₂Ga, in space group P6_3/mmc, lies 9 meV per atom below the crystal."]}, "run_times": {"this_property": ["r²SCAN single point with electric field gradients (8 atoms, 2,592 k-points): 75 s on 4 vCPUs (Intel Xeon).", "r²SCAN single point with electric field gradients on a coarser k-mesh as a check (8 atoms, 1,260 k-points): 35 s on 4 vCPUs (Intel Xeon).", "r²SCAN single point (8 atoms, 576 k-points): 35 s on 4 vCPUs (Intel Xeon).", "Together these used 9.7 vCPU-minutes."]}}